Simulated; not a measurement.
{"formula": "KLiTiO3", "space_group": "Cmcm", "property": "refractive index and optical absorption", "method": {"name": "r²SCAN by independent particles, moved to HSE06's gap, without excitons, local fields, phonons or spin–orbit coupling", "program": "dft", "known_error": "In our tests on 54 crystals with direct gaps over 1.2 eV, it missed the refractive index measured below the gap by 3% on average, while Abbe numbers were about a quarter too high, and absorption near the edge was often only half the measured."}, "notes": ["The onsets share the error of HSE06's gap. In our tests on 35 oxides of early transition metals to which it gave over 4 eV, HSE06's gap was always wider than the measured one, mostly an edge of absorption, by 1.0 eV on average.", "Coordinates of k are in the reciprocal axes of the conventional cell.", "The remaining notes are on the crystal's structure and ground state.", "In a wide-gap oxide of Ti, V, Nb, Ta, Mo or W, the gap in r²SCAN is typically 0 to 15% below the measured edge of absorption, by our tests."], "structure": {"cell": {"a": 5.492, "b": 10.126, "c": 5.398}, "sites": [["K", "4c", 0, 0.2296, 0.25], ["Li", "4c", 0, 0.9298, 0.25], ["Ti", "4c", 0, 0.5576, 0.25], ["O", "4c", 0, 0.7308, 0.25], ["O", "8e", 0.2675, 0, 0]], "relaxed_in": "r²SCAN", "starting_structure": "a calculated one, made by putting other elements into a structure from the Materials Project or the Crystallography Open Database and relaxing it with the learned potential PET-OMat"}, "values": {"refractive_index_at_long_wavelengths": 1.85, "electronic_permittivity": 3.42, "refractive_index_at_589_nm": 1.88, "refractive_index_at_589_nm_by_polarisation": {"along a": 1.82, "along b": 1.92, "along c": 1.91}, "birefringence_at_long_wavelengths": 0.088, "birefringence_at_589_nm": 0.093, "abbe_number": 36, "onset_of_direct_absorption_at_1_per_μm_eV": 5.29, "onset_above_band_gap_eV": 0.12, "onset_of_direct_absorption_at_10_per_μm_eV": 5.39, "direct_absorption_at_589_nm_per_μm": 0, "efficiency_of_an_ideal_solar_cell_0.5_μm_thick_by_direct_absorption_percent": 0.0}, "ground_state": {"method": "r²SCAN", "program": "dft", "energy_above_hull_meV_per_atom": 2, "magnetic_order": "none"}, "notes_on_the_results": {"notes": ["Every transition is moved up by 1.26 eV, which makes the least direct gap 5.29 eV, as in HSE06. The band gap in HSE06 is 5.17 eV, and without phonons nothing is absorbed between the two.", "The transition across r²SCAN's least direct gap, at the zone-boundary point k = (0, 1, 0), is weak: its Kane energy 2|p|²/m is 0.23 eV, as a mean over polarisations (0.00 along a, 0.00 along b and 0.69 along c). The first transition at that point whose mean Kane energy is 1 eV or more lies 1.03 eV higher.", "Some polarisation reaches 1 per μm at 5.29 eV, and at 6.16 eV all of them do, a spread of 0.88 eV. By axis, it is first reached at 5.29 eV along a, 6.16 eV along b and 5.29 eV along c.", "Up to 12 eV, the mean ε₂, smoothed by 0.1 eV, has peaks of 1.5 at 5.8 eV, 4.8 at 7.0 eV, 6.1 at 9.3 eV and 3.5 at 10.9 eV."]}, "run_times": {"this_property": ["HSE06 single point with band energies (12 atoms, 36 k-points, bands at 7 k-points): 10 s on 16 vCPUs (AMD EPYC).", "r²SCAN single point with independent-particle optics (12 atoms, 120 k-points, 60-point k-mesh for the optics, 86 bands, k·p interpolation between the k-points): 51 s on 4 vCPUs (Intel Xeon).", "r²SCAN single point with independent-particle optics (12 atoms, 120 k-points, 1 k-point for the optics, 31 empty bands): 20 s on 4 vCPUs (Intel Xeon).", "Together these used 7.4 vCPU-minutes."]}}